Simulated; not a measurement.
{"fragment": "Cp", "formula": "C5H5", "covered_by": "Ni(Cp)*, 1 in the cell, or 0.6 a nm²", "abbreviations": {"Cp": "cyclopentadienyl, C5H5"}, "face": "NiAl(110)", "about": "Part of a network of reactions for the thermal atomic layer deposition of NiAl on itself. The slab was cut from the crystal at rev-vdW-DF2's lattice (a = 2.881 Å), and is 6.2 Å thick, with its lowest 50% of atoms held and Al and Ni outermost. In rev-vdW-DF2 it had the lowest surface energy of 8 endings of 5 low-index faces that aren't polar, each in its smallest cell, at chemical potentials midway between those of the film's equilibria with its two neighbouring solids. In rev-vdW-DF2's tests of this slab with Cl, CO and an adatom, a finer k-mesh than the energies' moved an energy of adsorption by up to 0.02 eV (1.2%), a wider cell (where the site was the same) by 0.01 eV (1.1%), and more held layers by 0.04 eV (2.9%), where the percentages are of those energies' mean size.", "method": "Plane-wave PAW DFT in our DFT code. rev-vdW-DF2 made the structures and vibrations, from starts that learned potentials proposed, and r²SCAN+rVV10, optB88-vdW and RPBE are single points on those structures. optB88-vdW is close kin to rev-vdW-DF2, so their agreement shows little. RPBE has no dispersion, so it binds large fragments too weakly, to the slab and to each other. A star marks what is adsorbed. Energies are electronic, with no zero-point energy unless they say so. PET-MAD ran with D3 dispersion. The slab is Al56Ni56, with its lowest 56 atoms held, in a cell of 1.64 nm² by 22.5 Å, with a dipole correction. Its k-mesh is 2×2 shifted for structures and 3×3 for energies, which are extrapolated from a Gaussian smearing of 0.2 eV. Each energy had a search for lower electronic states. rev-vdW-DF2's also tested for a magnet, and the other methods have spin only where it found one. In a bond or a structure the slab's atoms are marked (s) and the layer's (l), and z is from the slab's highest atom under the layer alone. Atoms count as bonded within 1.22 times the sum of their covalent radii plus 0.1 Å, and hollows of different stacking aren't told apart. Wavenumbers are with the slab held still, so by the reduced mass the stretch of a bond to one of its atoms is too low, by up to about half where that atom is much the lighter. The layer is held still too, so the stretch of a heavy atom's bond to one of its light atoms can be several times too low. The layer's copies are spectators, and whatever the equation names is added to them. Every structure has that same count, which stay whole on the slab but are arranged anew, and its energy is taken against the layer alone, as its own search arranged it, which needn't be the lowest way. What is added can squeeze the spectators into the rest of a small cell, which can cost more than on a wide face at this coverage. Only a metal atom that is added, bare or in a complex, may bond to spectators, and not if one of its ligands is their like. Any other bond to one counts as another species, and so as another step. Whether such a layer would form, or last at a process's temperature, isn't tested here.", "the_layer_alone_in_rev-vdW-DF2": {"copies_by_their_bonds": {"Ni to 2 Al and 2 Ni": 1}}, "known_errors": ["Against 9 binding energies of H, O and small molecules on Ru, Rh and Ir, derived from measurements, the mean absolute error was 0.33 eV (29% of the mean size) in rev-vdW-DF2, 0.49 (43%) in r²SCAN+rVV10, 0.33 (29%) in optB88-vdW and 0.29 (25%) in RPBE. In rev-vdW-DF2, all of them were too strong. RPBE's error is mostly that of NH₃ and two alkanes, which it binds too weakly or not at all. In rev-vdW-DF2, 7 differences between them of over 0.2 eV (0.61 on average) were 25% off, and 100% had the right sign. So rev-vdW-DF2 missed our pass mark (0.2 eV and 25%, with differences under 50% off and 85% right in sign). Trends between faces are barely tested. No measured case had a halogen, a precursor or a large ligand, or was on Mo or a compound.", "That check is of clean faces. Among spectators only two values were checked, water's binding among O on Ru and CO's barrier to burning among O on Rh (with 0.44 of a layer, against the measured 0.5), and the mean absolute error was 0.18 eV (20% of the mean size) in rev-vdW-DF2, 0.33 (37%) in r²SCAN+rVV10, 0.18 (21%) in optB88-vdW and 0.27 (30%) in RPBE. These are too few for a pass.", "A lower arrangement may exist. A fragment that is no step's reactant has seldom had such a start.", "Of 161 random states and tops on covered faces, a search twice as long from another seed found one lower by over 0.1 eV for 29 (18%), by 1.12 eV at most, and only a higher one for 25. It found one for 1 of the 2 that had none.", "In 14 random cases with no spin in the narrower cells, VASP's r²SCAN+rVV10 gave the saddles' heights over their two ends within 0.008 eV of this program's on average (1.0% of their mean size), and 0.04 eV at worst."], "search": "The learned potential PET-MAD relaxed 56 starts, and then 32 changes to the lowest. Some were set aside, as it broke up (1 start). Another learned potential relaxed the lowest again. DFT relaxed 4 of the proposed structures.", "reaction": "5 CH4(g) → (Cp)* + 7.5 H2(g)", "its_energy_eV": {"covered": {"rev-vdW-DF2": 5.41, "r²SCAN+rVV10": 5.93, "optB88-vdW": 5.49, "RPBE": 7.25, "range": "1.84 eV, 31% of their mean size (0.52 eV without RPBE)", "signs": "agree"}, "clean": {"rev-vdW-DF2": 5.38, "r²SCAN+rVV10": 5.9, "optB88-vdW": 5.48, "RPBE": 7.09}}, "rise_from_the_clean_face_eV": {"rev-vdW-DF2": 0.03, "r²SCAN+rVV10": 0.03, "optB88-vdW": 0.01, "RPBE": 0.15, "range": "0.14 eV, of values near zero (0.02 eV without RPBE)", "signs": "too near zero to tell"}, "in_rev-vdW-DF2": {"bonded": "C to 1 Ni (×2); C to 1 Al; C to 1 Al and 1 Ni (×2)", "bonded_on_the_clean_face": "C to 1 Ni (×2); C to 1 Al; C to 1 Al and 1 Ni (×2)", "bonds_to_the_slab_Å": {"C1–Ni(s)": [2.15], "C3–Al(s)": [2.13], "C5–Ni(s)": [2.16], "C7–Ni(s)": [2.17], "C7–Al(s)": [2.52], "C9–Ni(s)": [2.19], "C9–Al(s)": [2.46]}, "own_bonds_Å": {"C1–C3": 1.46, "C3–C5": 1.46, "C5–C7": 1.43, "C1–C9": 1.43, "C7–C9": 1.48}, "bader_charge_e": -0.92, "bader_charges_e": {"C1": -0.13, "C3": -0.44, "C5": -0.13, "C7": -0.23, "C9": -0.27}, "work_function_eV": {"the_layer_alone": 4.55, "with_it": 4.23}, "wavenumbers_cm-1": "117 124 134 209 280 298 556 561 673 750 754 763 773 865 876 924 949 972 1028 1033 1217 1268 1273 1333 1351 3067 3071 3090 3095 3100", "to_the_nearest_spectators_Å": ["H10–C(l) 2.59"], "structure_Å": "C1 0.00 0.00 1.88; H2 0.94 0.36 2.30; C3 -0.41 -1.41 1.94; H4 0.15 -2.13 2.53; C5 -1.87 -1.43 1.89; H6 -2.46 -2.25 2.30; C7 -2.35 -0.08 1.80; H8 -3.31 0.23 2.22; C9 -1.17 0.82 1.78; H10 -1.22 1.83 2.17; Ni(s) -0.08 0.79 -0.11; Al(s) -0.03 -1.97 -0.08; Ni(s) -2.60 -1.07 -0.12; Al(s) -2.51 1.48 -0.18; C(l) -0.58 4.06 3.33"}, "notes": ["Some of the clean face's values are from a cell of another width."], "run_times": ["a search for a fragment's layers with the learned potential PET-MAD (200 atoms): 2,827 s on 16 vCPUs (AMD EPYC).", "anneals by molecular dynamics, and relaxations with a learned potential, and not DFT (123 atoms): 146 s on one shared H100.", "relaxations with a learned potential, and not DFT, 2 runs (123 to 133 atoms): 1 to 2 s each on one shared H100.", "rev-vdW-DF2 relaxation of a slab in our DFT code, 8 runs (123 to 133 atoms): 384 to 1,285 s each on 16 vCPUs (AMD EPYC, Intel Xeon).", "rev-vdW-DF2 single point on a slab in our DFT code, with a search for lower electronic states, 4 runs (123 to 133 atoms): 50 to 1,178 s each on 16 vCPUs (AMD EPYC, Intel Xeon).", "a search for a fragment's poses with the learned potential PET-MAD (122 atoms): 549 s on 16 vCPUs (AMD EPYC).", "a search for a fragment's poses among spectators with the learned potential PET-MAD (133 atoms): 548 s on 16 vCPUs (Intel Xeon).", "r²SCAN+rVV10 single point on a slab in our DFT code, with a search for lower electronic states, 2 runs (123 to 133 atoms): 228 to 315 s each on 16 vCPUs (AMD EPYC).", "optB88-vdW single point on a slab in our DFT code, with a search for lower electronic states, 2 runs (123 to 133 atoms): 135 to 231 s each on 16 vCPUs (Intel Xeon).", "RPBE single point on a slab in our DFT code, with a search for lower electronic states, 2 runs (123 to 133 atoms): 81 to 107 s each on 16 vCPUs (AMD EPYC, Intel Xeon).", "rev-vdW-DF2 force constants of an adsorbate by finite differences in our DFT code, 2 runs (133 atoms): 739 to 2,928 s each on 16 vCPUs (AMD EPYC, Intel Xeon)."]}